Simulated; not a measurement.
{"formula": "Cs2PtSe2", "space_group": "Immm", "property": "relaxed structure and formation energy", "method": {"name": "r²SCAN+rVV10", "program": "our DFT code"}, "notes": ["A learned potential took the relaxation's first steps, and DFT finished it. No distortion of lower symmetry was looked for, except any that an order of spins or orbitals brings, so the crystal may be unstable against one.", "The values with spin–orbit coupling rest on a further run, with no atom moved. All the others leave it out. In our tests on six compounds, our DFT code and VASP differed by 0.01 eV per atom on average in the coupling's effect on the formation energy.", "The hull is built from a list of measured and predicted phases of these elements, in the same method. Most of those were relaxed by a learned potential and then loosely by DFT, which in a few left the potential's cell as it was.", "In our tests the cohesive energies of 22 transition metals missed by 0.4 eV per atom on average, and a compound carries its elements' errors in proportion.", "The formation energy is relative to bcc Cs, fcc Pt and trigonal Se.", "The gap in r²SCAN+rVV10 is typically 20 to 30% too narrow, by our tests."], "caution": "Some of these results are doubtful; see the notes after them.", "structure": {"cell": {"a": 3.823, "b": 7.754, "c": 10.629}, "sites": [["Cs", "4i", 0, 0, 0.3043], ["Pt", "2b", 0, 0.5, 0.5], ["Se", "4g", 0, 0.2074, 0]], "relaxed_in": "r²SCAN+rVV10", "before_relaxation": {"source": "a calculated one, made by putting other elements into a structure from the Materials Project or the Crystallography Open Database and relaxing it with the learned potential PET-OMat", "space_group": "Immm", "cell": {"a": 3.877, "b": 7.995, "c": 10.819}, "sites": [["Cs", "4i", 0, 0, 0.305], ["Pt", "2b", 0, 0.5, 0.5], ["Se", "4g", 0, 0.2018, 0]]}}, "values": {"formation_energy_eV_per_atom": -1.088, "energy_above_hull_meV_per_atom": 0, "cohesive_energy_eV_per_atom": 3.7, "band_gap_eV": 1.25, "gap_is_direct": false, "least_direct_gap_eV": 1.76, "density_g_per_cm3": 6.52, "volume_Å3_per_atom": 31.51, "magnetic_order": "none", "formation_energy_with_spin_orbit_eV_per_atom": -1.073, "band_gap_with_spin_orbit_eV": 1.23, "least_direct_gap_with_spin_orbit_eV": 1.72, "dimensions_of_bonding": 3, "is_polar": false, "nearest_neighbours_Å": {"Pt–Se": 2.5, "Cs–Se": 3.61}, "neighbours": {"Cs": "6 Se (2 at 3.61 and 4 at 3.62 Å)", "Pt": "4 Se at 2.50 Å [PtSe₄ square, angles 80 to 100°]", "Se": "2 Pt at 2.50 Å (100° apart) and 6 Cs (2 at 3.61 and 4 at 3.62 Å)"}, "shortest_distances_of_other_pairs_Å": {"Cs–Pt": 3.76, "Cs–Cs": 3.82, "Pt–Pt": 3.82}, "lowest_mixture_of_other_formulas": [{"formula": "Cs2Pt3Se4", "space_group": "Fmmm", "share_of_atoms": 0.6, "formation_energy_eV_per_atom": -0.814, "structure_is_from": "the Materials Project"}, {"formula": "Cs2Se", "space_group": "Pnma", "share_of_atoms": 0.4, "formation_energy_eV_per_atom": -1.319, "structure_is_from": "the Materials Project"}], "energy_above_that_mixture_meV_per_atom": -72}, "notes_on_the_results": {"notes": ["Through its 4 Se, Pt shares edges with 2 Pt. That count leaves out Cs.", "Learned potentials relaxed some other structures of this formula and put them higher, and DFT didn't calculate them, so one may still be lower. The nearest is in space group Cmc2_1, and is estimated to lie about 35 meV per atom higher.", "The relaxed crystal is itself among the listed phases, one built by analogy with a form of Rb₂PtSe₂.", "No moments survive from a start with parallel spins.", "The band gap is indirect, from Γ to a point near k = (0.28, 0.56, 0). The least direct gap lies at the zone-boundary point k = (0.5, 0.5, 0.5). Here k is in the reciprocal axes of the conventional cell."], "on_the_method": {"known_error": "On compounds with a large volume per atom in our tests, it missed measured formation enthalpies by 0.06 eV per atom and volumes by 1.7% on average. Its competing phases and elements may have used any of our builds. Put on one zero, their energies agreed within 0.13 meV per atom in nine of ten, but about one magnetic run in fifty ended in another state."}}, "run_times": {"relaxation_and_ground_state": ["The learned potential PET-MAD, first guess at the structure, which DFT may not use (5 atoms): 8 s on 4 vCPUs (Intel Xeon).", "Our DFT code, r²SCAN+rVV10 single point, 3 runs (5 atoms): from 5 s (72 k-points, spin-polarised) to 8 s (288 k-points) on 4 vCPUs, summing to 18 s.", "Our DFT code, r²SCAN+rVV10 relaxation (5 atoms, 72 k-points, 6 steps): 6 s on 4 vCPUs (AMD EPYC).", "Our DFT code, r²SCAN+rVV10 single point with band energies (5 atoms, 72 k-points, bands at 78 k-points): 3 s on one H100 GPU.", "Our DFT code, r²SCAN+rVV10 single point with band energies, 2 runs (5 atoms, 72 k-points): 6 s (bands at 19 k-points) and 10 s (bands at 11 k-points) on 4 vCPUs.", "Our DFT code, r²SCAN+rVV10+SOC single point with band energies (5 atoms, 45 k-points, bands at 11 k-points): 11 s on 4 vCPUs (Intel Xeon 6975P-C).", "Together these used 3.9 vCPU-minutes and 3 s of an H100."]}}